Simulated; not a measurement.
{"formula": "Ga2CrVO6", "space_group": "R3", "property": "surface energy and band edges", "of": {"face": "(1 0 -1 1)", "terminations": ["O, with Cr at 0.40 Å, O at 0.78 Å and Ga at 1.25 Å beneath it as cut", "O, with Ga at 0.39 Å, O at 0.83 Å and V at 1.24 Å beneath it as cut"]}, "method": {"name": "r²SCAN+U (U = 1 eV on Cr and 1 eV on V) on a slab", "program": "dft"}, "notes": ["The cut breaks 12.6 Ga–O (1.91 to 2.12 Å), 8.4 Cr–O (1.99 to 2.00 Å) and 4.2 V–O (2.05 Å) bonds per nm², for the two new faces together.", "The slab's two sides differ, so its energy and stress are their means, and any pair of numbers is in the order of the terminations.", "With a U, the d or f electrons at a face may have several states, and no other was sought.", "The slab is bare and stoichiometric. A learned potential (PET-OMat) chose its cut.", "The remaining notes are on the crystal's structure and ground state.", "In our tests on oxides, the gap in r²SCAN with a U missed measured ones by 0.5 eV on average, and was about as often too wide as too narrow.", "r²SCAN+U can choose the wrong magnetic order, or give one to a crystal that really has none."], "caution": "Some of these results are doubtful; see the notes after them.", "structure": {"cell": {"a": 5.021, "c": 13.543}, "sites": [["Ga", "3a", 0, 0, 0], ["Ga", "3a", 0, 0, 0.4977], ["Cr", "3a", 0, 0, 0.7038], ["V", "3a", 0, 0, 0.2074], ["O", "9b", 0.0012, 0.3055, 0.1064], ["O", "9b", 0.0053, 0.7001, 0.6073]], "relaxed_in": "r²SCAN+U (U = 1 eV on Cr and 1 eV on V)", "starting_structure": "a calculated one from the Alexandria database", "slab": {"atoms": 50, "thickness_A": 20.7, "surface_cell": {"a": 5.02, "b": 5.36, "gamma": 117.9}}}, "values": {"mean_surface_energy_J_per_m2": null, "ionisation_energy_eV": null, "electron_affinity_eV": null}, "ground_state": {"method": "r²SCAN+U", "program": "dft", "energy_above_hull_meV_per_atom": 33, "magnetic_order": "ferromagnetic"}, "notes_on_the_results": {"notes": ["Those differ slightly, which adds to the error of any difference between the runs, and can by itself fail a check.", "As cut, the slab has an electric field inside, from a polar cut or from charge that passes between its sides, and it wasn't relaxed. Another termination of this face needn't have one. Such a field tilts a slab's levels, and makes its energy depend on its thickness. So its figures are unreliable, and none is given as a value."], "on_the_method": {"known_error": "None applies, since it gives no value."}}, "run_times": {"this_property": ["The learned potential PET-OMat, first guess at the structure, which DFT may not use (10 atoms): 11 s on 4 vCPUs (Intel Xeon).", "The learned potential PET-OMat, screening and relaxations of candidate slabs, 5 runs (at most 96 atoms): from 35 s (1 face) to 2.6 min (14 faces) on 16 vCPUs, summing to 8.1 min.", "r²SCAN+U single point, 19 runs (spin-polarised): from 47 s (50 atoms, 9 k-points, cell with vacuum) to 45 min (50 atoms, 121 k-points, cell with vacuum) on 16 vCPUs, summing to 2.3 h.", "r²SCAN+U single point, 5 runs (10 atoms, spin-polarised): from 28 s (108 k-points) to 49 s (112 k-points) on 4 vCPUs (Intel Xeon), summing to 3.2 min.", "r²SCAN+U single point (50 atoms, 121 k-points, spin-polarised, cell with vacuum): 1.7 h on 32 vCPUs (Intel Xeon).", "r²SCAN+U relaxation in a fixed cell, 7 runs (spin-polarised): from 17 s (10 atoms, 96 k-points, 5 steps) to 3.1 min (50 atoms, 9 k-points, cell with vacuum, 8 steps) on 16 vCPUs, summing to 10 min.", "r²SCAN+U single point with band energies (70 atoms, 24 k-points, bands at 29 k-points, spin-polarised, cell with vacuum): 6.0 min on 16 vCPUs (Intel Xeon).", "r²SCAN+U single point with band energies (10 atoms, 4×4×4 k-mesh, bands at 1 k-point, spin-polarised): 19 s on 4 vCPUs (Intel Xeon).", "HSE06 single point with band energies (10 atoms, 4×4×4 k-mesh, bands at 1 k-point, spin-polarised): 35 s on 16 vCPUs (AMD EPYC).", "HSE06 single point (50 atoms, 9 k-points, spin-polarised, cell with vacuum): 1.8 h on 16 vCPUs (Intel Xeon).", "Together these used 126 vCPU-hours.", "These runs were for 6 cuts of its faces together."]}}